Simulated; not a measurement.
{"formula": "Li3Ho2YTe6", "space_group": "C2/m", "property": "relaxed structure and formation energy", "method": {"name": "r²SCAN+rVV10", "program": "our DFT code"}, "notes": ["A learned potential took the relaxation's first steps, and DFT finished it. No distortion of lower symmetry was looked for, except any that an order of spins or orbitals brings, so the crystal may be unstable against one.", "The values with spin–orbit coupling rest on a further run, with no atom moved. All the others leave it out. In our tests on six compounds, our DFT code and VASP differed by 0.01 eV per atom on average in the coupling's effect on the formation energy.", "The hull is built from a list of measured and predicted phases of these elements, in the same method. Most of those were relaxed by a learned potential and then loosely by DFT, which in a few left the potential's cell as it was.", "A label such as Li1 counts that element's sites, in the structure's order.", "The formation energy is relative to bcc Li, hcp Ho (taken without spin, though weak 5d moments would lower that metal by about 20 meV per atom in r²SCAN with 4f frozen), hcp Y (ferromagnetic in r²SCAN+rVV10, unlike the real metal; the moments lower that metal by about 40 meV per Y atom) and trigonal Te.", "Our list of phases has no other structure of this formula, so none was compared.", "Ho is calculated as trivalent, with its 4f electrons held in the core, so their moment and levels are left out. Its PAW file is pslibrary's, regenerated with an added f projector that was set by agreement with VASP.", "Holding 4f in the core leaves false steps in formation energy from one lanthanide to the next. The energy above the hull mostly cancels these steps. A frozen 4f shell overstates the lanthanides' contraction. In our r²SCAN tests against measured cells, insulators' volumes were typically 2% too large with Pr or Nd and 1 to 2% too small with Dy to Tm, against 0.5% too large with Y, La or Lu.", "The gap in r²SCAN+rVV10 is typically 20 to 30% too narrow, by our tests.", "With spin–orbit coupling a gap in r²SCAN+rVV10 is usually too narrow, so it needn't be nearer the real one than the gap without.", "Its values with spin–orbit coupling are our DFT code's without it, plus the changes that VASP finds in r²SCAN, since our DFT code can't add it with our PAW files that hold 4f electrons in the core."], "values": {"formation_energy_eV_per_atom": -1.523, "energy_above_hull_meV_per_atom": 0, "band_gap_eV": 1.25, "gap_is_direct": false, "least_direct_gap_eV": 1.89, "density_g_per_cm3": 5.93, "volume_Å3_per_atom": 28.14, "magnetic_order_without_4f_moments": "none", "formation_energy_with_spin_orbit_eV_per_atom": -1.509, "band_gap_with_spin_orbit_eV": 0.96, "least_direct_gap_with_spin_orbit_eV": 1.77, "dimensions_of_bonding": 3, "is_polar": false, "nearest_neighbours_Å": {"Li–Te": 3.01, "Ho–Te": 3.05, "Y–Te": 3.07}, "neighbours": {"Li1": "6 Te (2 at 3.01 and 4 at 3.03 Å) [LiTe₆ octahedron]", "Li2": "6 Te (2 at 3.02 and 4 at 3.03 Å) [LiTe₆ octahedron]", "Ho": "6 Te at 3.05 Å [HoTe₆ octahedron]", "Y": "6 Te at 3.07 Å [YTe₆ octahedron]", "Te1": "3 Li (1 at 3.01 and 2 at 3.03 Å), 2 Ho at 3.05 Å and 1 Y at 3.07 Å", "Te2": "3 Li (1 at 3.02 and 2 at 3.03 Å), 2 Ho at 3.05 Å and 1 Y at 3.07 Å"}, "lowest_mixture_of_other_formulas": [{"formula": "LiHoTe2", "space_group": "R-3m", "share_of_atoms": 0.667, "formation_energy_eV_per_atom": -1.518, "structure_is_by_analogy": true}, {"formula": "LiYTe2", "space_group": "R-3m", "share_of_atoms": 0.333, "formation_energy_eV_per_atom": -1.532, "structure_is_by_analogy": true}], "energy_above_that_mixture_meV_per_atom": 0}, "structure": {"cell": {"a": 7.458, "b": 12.919, "c": 7.436, "beta": 109.48}, "sites": [["Li", "2a", 0, 0, 0], ["Li", "4g", 0, 0.3338, 0], ["Ho", "4h", 0, 0.1667, 0.5], ["Y", "2d", 0, 0.5, 0.5], ["Te", "4i", 0.2496, 0, 0.7543], ["Te", "8j", 0.2479, 0.1675, 0.2458]], "relaxed_in": "r²SCAN+rVV10", "before_relaxation": {"source": "a calculated one from the Alexandria database", "space_group": "C2/m", "cell": {"a": 7.506, "b": 13.001, "c": 7.489, "beta": 109.53}, "sites": [["Li", "2a", 0, 0, 0], ["Li", "4g", 0, 0.3337, 0], ["Ho", "4h", 0, 0.1667, 0.5], ["Y", "2d", 0, 0.5, 0.5], ["Te", "4i", 0.2504, 0, 0.7548], ["Te", "8j", 0.2477, 0.1673, 0.2452]]}}, "notes_on_the_results": {"notes": ["Through its 6 Te, each Li shares edges with 6 Li, 4 Ho and 2 Y, and corners with 4 Ho and 2 Y. Through its 6 Te, Ho shares edges with 6 Li, 3 Ho and 3 Y, and corners with 6 Li. Through its 6 Te, Y shares edges with 6 Li and 6 Ho, and corners with 6 Li.", "No moments survive from a start with parallel spins.", "The band gap is indirect, from Γ to the zone-boundary point k = (0.5, 0.5, −0.5). The least direct gap lies at a point near k = (0, 0.74, 0). Here k is in the reciprocal axes of the conventional cell.", "In VASP's r²SCAN, the gap with spin–orbit coupling is 0.99 eV, against 1.28 eV without it. Its band edges weren't searched for again with spin–orbit coupling, so its gap with that may be too wide."], "on_the_method": {"known_error": "On compounds with a large volume per atom in our tests, it missed measured formation enthalpies by 0.06 eV per atom and volumes by 1.7% on average. Its competing phases and elements may have used any of our builds. Put on one zero, their energies agreed within 0.13 meV per atom in nine of ten, but about one magnetic run in fifty ended in another state."}}, "run_times": {"relaxation_and_ground_state": ["The learned potential PET-OMat, first guess at the structure, which DFT may not use (12 atoms): 6 s on 4 vCPUs (AMD EPYC).", "Our DFT code, r²SCAN+rVV10 single point (12 atoms, 3×3×3 k-mesh, spin-polarised): 25 s on 4 vCPUs (Intel Xeon).", "Our DFT code, r²SCAN+rVV10 single point (12 atoms, 5×5×5 k-mesh): 5 s on 16 vCPUs (AMD EPYC).", "Our DFT code, r²SCAN+rVV10 relaxation (12 atoms, 3×3×3 k-mesh, 5 steps): 7 s on 16 vCPUs (Intel Xeon).", "Our DFT code, r²SCAN+rVV10 single point with band energies, 2 runs (12 atoms, 3×3×3 k-mesh): 10 s (bands at 28 k-points) and 17 s (bands at 77 k-points) on 16 vCPUs (Intel Xeon).", "Our DFT code, r²SCAN+rVV10 single point with band energies (12 atoms, 3×3×3 k-mesh, bands at 10 k-points): 40 s on 4 vCPUs (Intel Xeon)."]}}